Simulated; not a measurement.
{"formula": "Ca3Sn2N2", "space_group": "P2_1/m", "property": "electric field gradients and quadrupole couplings", "method": {"name": "r²SCAN", "program": "dft", "known_error": "In our tests on 74 crystals, 83 quadrupole couplings of various elements lay typically 10% from the measured ones, and within 25% four times in five, though small ones can be far off."}, "notes": ["The gradients are for atoms at rest. Vzz is the tensor's principal value of largest size. A coupling is the size of eQVzz/h, for the isotope's tabulated quadrupole moment Q (Stone, IAEA, INDC(NDS)-0833, 2021). A site's number counts its element's sites in the structure's order.", "Spin–orbit coupling is left out, which can move the gradients at and beside Sn. In our tests it moved some heavy elements' by next to nothing, and Bi's in Bi₂Se₃ by over half."], "caution": "Some of these results are doubtful; see the notes after them.", "values": {"sites": {"Ca1": {"Vzz_1e21_V_per_m2": -2.87, "asymmetry": 0.8, "isotope": "43Ca", "quadrupole_coupling_size_MHz": 2.83, "highest_NQR_line_MHz": 0.565}, "Ca2": {"Vzz_1e21_V_per_m2": 3.99, "asymmetry": 0.63, "isotope": "43Ca", "quadrupole_coupling_size_MHz": 3.94, "highest_NQR_line_MHz": 0.808}, "Ca3": {"Vzz_1e21_V_per_m2": 1.69, "asymmetry": 0.82, "isotope": "43Ca", "quadrupole_coupling_size_MHz": 1.66, "highest_NQR_line_MHz": 0.331}, "Sn1": {"Vzz_1e21_V_per_m2": -17.0, "asymmetry": 0.4}, "Sn2": {"Vzz_1e21_V_per_m2": 9.59, "asymmetry": 0.56}, "N1": {"Vzz_1e21_V_per_m2": 3.26, "asymmetry": 0.26, "Vzz_axis": "at 15° to its shortest bond (to Sn)", "isotope": "14N", "quadrupole_coupling_size_MHz": 1.61, "highest_NQR_line_MHz": 1.32}, "N2": {"Vzz_1e21_V_per_m2": 3.42, "asymmetry": 0.37, "Vzz_axis": "towards a neighbouring Sn", "isotope": "14N", "quadrupole_coupling_size_MHz": 1.69, "highest_NQR_line_MHz": 1.42}}}, "structure": {"cell": {"a": 9, "b": 3.731, "c": 9.53, "beta": 110.16}, "sites": [["Ca", "2e", 0.0026, 0.25, 0.1586], ["Ca", "2e", 0.651, 0.25, 0.8609], ["Ca", "2e", 0.8445, 0.25, 0.4503], ["Sn", "2e", 0.2851, 0.25, 0.8473], ["Sn", "2e", 0.3852, 0.25, 0.4318], ["N", "2e", 0.0664, 0.25, 0.6686], ["N", "2e", 0.1792, 0.25, 0.0172]], "relaxed_in": "r²SCAN", "starting_structure": "a guess, made by putting other elements into a known structure and scaling its cell"}, "ground_state": {"method": "r²SCAN", "program": "dft", "energy_above_hull_meV_per_atom": 48, "magnetic_order": "none"}, "notes_on_the_results": {"notes": ["By Löwdin's projections, N1's p orbital along the axis of Vzz holds 1.31 electrons, and the two across it 1.49 each on average; N2's p orbital along the axis of Vzz holds 1.31 electrons, and the two across it 1.50 each on average. These counts move charge from anions to cations, so they compare only between sites with like neighbours, and to about 0.03 electron. In our tests an imbalance of under 0.2 electron followed the gradient poorly.", "At Ca1, Ca2, Ca3, Sn1 and Sn2, a coarser mesh of k-points may change the gradient by up to a quarter, or by 0.04 × 10²¹ V/m² where it is small.", "Where the asymmetry is near 1, Vzz's sign and axis say little."]}, "run_times": {"this_property": ["r²SCAN single point with electric field gradients, 2 runs (14 atoms): 9 s (320 k-points) and 19 s (630 k-points) on 16 vCPUs (AMD EPYC).", "r²SCAN single point (14 atoms, 300 k-points): 28 s on 16 vCPUs (Intel Xeon).", "Together these used 15 vCPU-minutes."]}}